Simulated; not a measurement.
{"formula": "PtZnSn", "space_group": "Pnma", "property": "band gap", "method": {"name": "HSE06, without phonons or spin–orbit coupling", "program": "dft", "known_error": "In our tests HSE06 closed several narrow gaps, of up to 0.3 eV, and an optical one of 0.75 eV. A zero can also be false where the real crystal has a lower symmetry."}, "caution": "The crystal's structure or ground state is in some doubt; see the notes after the results.", "values": {"band_gap_eV": 0.0, "band_gap_with_spin_orbit_eV": null}, "structure": {"cell": {"a": 8.795, "b": 4.407, "c": 6.095}, "sites": [["Pt", "4c", 0.1192, 0.25, 0.2516], ["Zn", "4c", 0.3854, 0.25, 0.9936], ["Sn", "4c", 0.3644, 0.25, 0.5007]], "relaxed_in": "r²SCAN", "starting_structure": "a calculated one from the Alexandria database"}, "ground_state": {"method": "r²SCAN", "program": "dft", "energy_above_hull_meV_per_atom": 27, "band_gap_eV": 0.0, "band_gap_with_spin_orbit_eV": 0.0, "magnetic_order": "none"}, "notes_on_the_results": {"notes": ["HSE06 with spin–orbit coupling wasn't run, since so plain a metal would have no gap with it either.", "The remaining notes are on the crystal's structure and ground state.", "Another structure of this formula, one from OQMD in space group F-43m, lies 19 meV per atom below the crystal."]}, "run_times": {"this_property": ["HSE06 single point with band energies (12 atoms, 90 k-points, bands at 7 k-points): 56 s on 16 vCPUs (Intel Xeon)."]}}